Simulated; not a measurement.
{"formula": "In2Se2S", "space_group": "I4_1md", "property": "point defect", "of": {"defect": "Ho on In's site"}, "method": {"name": "r²SCAN+rVV10 supercell at one k-point, searched from several starting structures in PBEsol, corrected for its size, and set against HSE06's band edges, with the 4f electrons of Ho held in the core, as many as Ho³⁺ has", "program": "VASP 6.6.1, with our DFT code for the band edges and the permittivity, and pydefect 0.10.1 for the correction", "known_error": "This sort of defect wasn't checked systematically, but donors' levels deeper than 0.1 eV were 0.4 eV from measured ones on average, and anion vacancies' 0.6 eV; any level at which the 4f shell of Ho gains or loses an electron is missing, and so is any charge that needs one, and localised holes were up to 0.8 eV too deep; formation energies were 0.5 eV off for Schottky and Frenkel pairs, nearly all in halides, and a like calculation of neutral oxygen vacancies was 0.8 eV off."}, "notes": ["Charges from +2 to −2 were calculated, in a supercell of 50 atoms whose images lie 12.0 Å apart. There, at one mean-value k-point, away from Γ, VASP relaxed 19 defect structures with PBEsol, and then, with r²SCAN+rVV10, the best at each charge that the defect held. A relaxation stops, often at its first step in the second functional, once it is predicted to gain under 4 meV more in the first or 8 meV in the second, and that gain is counted. One that runs out of steps may have up to 50 meV left. The size correction (after Kumagai and Oba) uses a static permittivity of 7.1 to 8.3 by axis.", "An electron that might trap itself beside it wasn't sought. Only the nearest neighbours are listed, so longer bonds may be left out.", "The remaining notes are on the crystal's structure and ground state.", "The gap in r²SCAN+rVV10 is typically 20 to 30% too narrow, by our tests."], "caution": "Some of these results are doubtful; see the notes after them.", "structure": {"cell": {"a": 7.421, "c": 11.952}, "sites": [["In", "8b", 0, 0.2388, 0], ["Se", "8b", 0, 0.24, 0.2171], ["S", "4a", 0, 0, 0.6297]], "relaxed_in": "r²SCAN+rVV10", "starting_structure": "a calculated one from the Alexandria database"}, "values": {"host_band_gap_eV": 2.35, "stable_charges": [1, 0, -2], "transition_levels": [{"charges": "+1/0", "above_valence_band_eV": 0.28, "below_conduction_band_eV": 2.07, "kind": "hole localised at the defect"}, {"charges": "0/-2", "above_valence_band_eV": 2.07, "below_conduction_band_eV": 0.28}], "formation_energy_with_fermi_level_at_valence_band_top_eV": {"+2": 1.95, "+1": 1.27, "0": 1.55, "-1": 3.9, "-2": 5.7}, "formation_energy_with_fermi_level_in_mid_gap_eV": 1.55, "growth_for_these_energies": {"favours_the_defect": "most", "chemical_potentials_from_elements_at_0_K_eV": {"Ho": -4.72, "In": -0.56}, "in_equilibrium_with": ["the phases into which the crystal would decompose, in its place", "solid In₂S₃ from the Materials Project", "solid Ho₃InS₆ from the Materials Project"]}, "unpaired_electrons_outside_4f_shells": {"+1": 1, "0": 0, "-2": 0}, "capture_of_a_carrier": {"charge_before": -2, "captures": "hole", "zero_phonon_line_eV": 1.79, "relaxation_energy_eV": 0.64, "mean_phonon_energy_meV": 14, "huang_rhys_factor": 44.7, "classical_barrier_to_nonradiative_capture_eV": 0.51, "emission_peak_if_radiative_eV": 1.15, "emission_width_at_300_K_eV": 0.44}}, "ground_state": {"method": "r²SCAN+rVV10", "program": "our DFT code", "energy_above_hull_meV_per_atom": 86, "magnetic_order": "none"}, "notes_on_the_results": {"notes": ["Aligned by the mean electrostatic potential, HSE06's valence-band top lies 0.29 eV below r²SCAN+rVV10's, and its conduction-band bottom 0.24 eV above r²SCAN+rVV10's, whose gap is 1.83 eV with the supercell's settings. Unless it is said below, a deep level stays put while those edges move, so its depth changes by that edge's shift.", "At the level (+1/0) the hole is localised on a pair of Se that were 3.99 Å apart. Its energy is taken from the orbital that it empties, in the distorted cell with that orbital filled, since r²SCAN would spread it out, and moves with the valence-band top from r²SCAN to HSE06. The level (0/−2) takes more than one electron at once (negative U), and there the charge −1 lies 0.28 eV higher.", "At a charge of 0, it has 1 S at 2.55 Å and 3 Se at 2.72 to 2.75 Å, where In had 1 S at 2.41 Å and 3 Se at 2.60 to 2.65 Å. At a charge of −2, it has 2 S at 2.57 to 2.69 Å and 3 Se at 2.79 to 2.98 Å, where In had 1 S at 2.41 Å and 3 Se at 2.60 to 2.65 Å, and lies 0.6 Å off the site, and one S atom has moved 1.6 Å towards the defect's site. At a charge of +1 the defect has the localised hole. It is shared by two Se, which close from 3.99 to 3.30 Å and hold 39% of its orbital each.", "At a charge of +2 it or the atoms near it can rearrange, but the best such structure that was found misses being stable by 0.68 eV where it comes nearest: it has 2 S at 2.70 to 2.75 Å and 4 Se at 2.73 to 3.30 Å, where In had 1 S at 2.41 Å and 3 Se at 2.60 to 2.65 Å, and lies 1.1 Å off the site, and one In atom has moved 1.7 Å towards the defect's site, and two S have formed a bond of 2.09 Å.", "These energies put the crystal 86 meV per atom above its competing phases of other formulas, so it is taken as level with them, which narrows the chemical potentials' range or fixes them.", "At a charge of −2 the defect can capture a hole from the valence-band top, which frees 1.79 eV. The atoms then move, by 12.3 amu^½ Å in mass-weighted distance, and give 0.64 eV to phonons, so the emission peaks at 1.15 eV. Of that relaxation, 0.06 eV is the correction for the cell's size, mostly for the ions' polarisation beyond it. The motion and its forces are only those within the cell. By the forces that set off that motion, the phonons' mean energy is 14 meV, and so the Huang–Rhys factor is 45. That makes the band 0.23 eV wide at half its height in the cold, and 0.44 eV at 300 K. The two states' parabolas cross 0.51 eV up, which is the classical barrier to capture without light. Any error in HSE06's gap passes into these energies. This capture is at the level (−1/−2), 1.79 eV above the valence-band top and 0.56 eV below the conduction-band bottom. That isn't among the levels above, since the state at a charge of −1 misses being stable by 0.28 eV where it comes nearest. In that state, with one unpaired electron and 53% of the atoms' spin on one In and one S, it has 2 S at 2.58 to 2.74 Å and 3 Se at 2.78 to 3.01 Å, where In had 1 S at 2.41 Å and 3 Se at 2.60 to 2.65 Å, and lies 0.9 Å off the site, and one S atom has moved 0.9 Å towards the defect's site. Stiff modes rule the phonons' mean energy, so the Huang–Rhys factor is a lower bound. This isn't the light of a transition within Ho's own d or f shells, which wasn't calculated. In our tests in GaN, this method's emission peaks were 0.15 to 0.9 eV too low.", "At a charge of −2 at least one starting structure didn't settle, or rearranged the whole cell, and is left out. The 4f electrons of Ho are held in the core, so any band edge, level or trapping that they would bring is left out. That near the conduction-band bottom, and at so high a charge, (0/−2) may not lie in the gap at all, given the error of the correction for the cell's size.", "No growth is in equilibrium with so unstable a crystal. Its own atoms' chemical potentials are on average 0.09 eV higher than those that are used, and one element's may be many times that, which would shift the formation energies, but not the levels."]}, "run_times": {"this_property": ["Our DFT code, r²SCAN single point, 2 runs (10 atoms): 5 s (3×3×3 k-mesh) and 13 s (5×5×5 k-mesh) on 4 vCPUs (Intel Xeon).", "Our DFT code, r²SCAN single point with band energies, 4 runs (10 atoms): from 9 s (3×3×3 k-mesh, bands at 8 k-points) to 32 s (3×3×3 k-mesh, bands at 42 k-points) on 4 vCPUs (Intel Xeon), summing to 72 s.", "Our DFT code, HSE06 single point with band energies (10 atoms, 3×3×3 k-mesh, bands at 2 k-points): 61 s on 16 vCPUs (AMD EPYC).", "Our DFT code, r²SCAN DFPT Γ-point phonons, permittivity and Born charges with their ground state (10 atoms, 75 k-points, further k-points of its own for the field's response): 85 s on 4 vCPUs (AMD EPYC 9R45).", "pydefect, finite-size charge corrections, 26 runs: 2 to 5 s each on 4 vCPUs, summing to 70 s.", "Its runs, timed or not, include those on the perfect crystal, and any on an element, but not those behind its hull of competing phases."]}}